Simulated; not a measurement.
{"material": "Ni₂In₃ on ZnO(000-1)", "family": "contacts to zinc oxide and gallium oxide", "design": {"semiconductor": "ZnO", "face": "(000-1)", "contact": "Ni2In3"}, "name": "Ni₂In₃ on ZnO(000-1)", "semiconductor": "ZnO", "semiconductor_face": "(000-1)", "contact": "Ni2In3", "contact_structure": "relaxed from COD 1538148", "contact_space_group": "P-3m1", "spin": "none, so any magnetic order is left out", "terminating_element": null, "segregated_element": null, "method": "Periodic cells of alternating semiconductor and contact, each with two interfaces and its own orientation of the contact, which takes the strain. The learned potential PET-MAD chose each cell's endings and arrangement. Our DFT code then relaxed all but the semiconductor's middle in r²SCAN (PAW, 480 eV). A barrier joins r²SCAN's Fermi level to the bulk's HSE06 band edges through the electrostatic potential in that middle, with spin–orbit coupling in the valence edge. It is the named face's, and the interface energy is the mean of that face's and the opposite one's. The interface energy is against the bulk semiconductor and the strained contact, whose strain energy is the learned potential's, at the chemical potentials given, which are in the middle of any range that is left free, and against the pure element for any added atoms. That with no reservoir has each cell at the potentials that favour it least, of those that the two crystals allow. A relaxation has settled once its forces are under 0.12 eV/Å and the next step promises under 0.03 eV, or once they are under 0.35 eV/Å and two steps have gained under 0.03 eV.", "check_against_measurements": {"summary": "This method failed its comparison with measurements on such contacts. Against published electron barriers of 28 contacts on ZnO and β-Ga₂O₃, it was 0.57 eV off (root mean square), and 0.28 eV too low on average. The difference between two contacts was 0.75 eV off, which is worse than the 0.25 eV of predicting none, as it makes barriers vary with the metal far more than measured ones do. Compounds and interface energies are unchecked. That comparison came before the search was made to favour stoichiometric faces, and a rerun of most of its cases was still worse than predicting none. The calculated gaps of ZnO and β-Ga₂O₃ are only 2.50 and 4.19 eV, against a measured 3.35 (as quoted in Allen's thesis, University of Canterbury, 2008) and 4.88 (as quoted by Mock et al., Physical Review B 96, 245205, 2017), so hole barriers are probably too low. So these values are this method's, and aren't known to be a real contact's.", "properties": {}}, "notes": ["with one cell, the barrier is that of the arrangement found, and another search could give a different one", "on this polar face the barrier is rough, as the potential's slope in the semiconductor's middle is followed in a straight line to the face", "every interface is clean and at 0 K; the search lets the outer 3 to 4 Å of each crystal mix, which for a reactive metal can take up most or all of the contact, as that may be only 11 Å thick", "the search is short and can miss the lowest arrangement, and the barriers have no image lowering or band bending", "the k-mesh is shifted to leave out the zone's centre, so states at a band's very edge aren't sampled; a negative barrier means that the Fermi level lies in the band, and its size is rough", "VASP supplied the band edges' small steps from the k-mesh to the true extrema, and the spin–orbit shift", "in choosing the cells, any more or less O than a stoichiometric face has was priced at whichever end of the semiconductor's range of chemical potentials favours it least", "the search could add or remove outer atoms, so the element that meets the contact needn't be the one that usually ends this face"], "electron_barrier_eV": 0.46, "hole_barrier_eV": 2.03, "hse06_band_gap_eV": 2.5, "interface_energy_J_per_m2": 1.21, "interface_energy_with_no_reservoir_J_per_m2": 1.37, "values_are": "means over the cells", "cells_without_a_result": 0, "barrier_standard_error_eV": 0.27, "barrier_standard_error_is": "from the 0.27 eV by which such a contact's cells usually scatter", "chemical_potentials_against_the_elements_eV": {"Zn": -1.64, "O": -1.64, "Ni": -0.28, "In": -0.19}, "cells": [{"contact_face": "(0001)", "contact_strains_percent": [-2.3, -2.3], "area_angstrom2": 63.6, "formula": "In31Ni16O63Zn63", "electron_barrier_eV": 0.46, "hole_barrier_eV": 2.03, "interface_energy_J_per_m2": 1.21, "rough_electron_barrier_at_the_opposite_face_eV": -0.11, "k_mesh": [4, 4, 1], "largest_force_eV_per_angstrom": 0.08, "relaxation_settled": true, "thickest_mixed_layer_angstrom": 0.0, "contact_atoms": 47, "contact_atoms_over_3.6_angstrom_from_the_semiconductors": 36, "structure_from_the_learned_potential": {"lattice_angstrom": [[6.478, 5.61, 0.0], [-8.097, 2.805, 0.0], [4.962, 0.994, 38.021]], "species": ["Ni", "Ni", "Ni", "Ni", "In", "In", "In", "In", "In", "In", "In", "In", "O", "Zn", "Zn", "Zn", "Zn", "Zn", "Zn", "Zn", "O", "O", "O", "O", "O", "O", "Zn", "Zn", "Zn", "O", "O", "O", "Zn", "Zn", "Zn", "O", "O", "O", "O", "Zn", "Zn", "Zn", "Zn", "Zn", "Zn", "Zn", "Zn", "O", "O", "O", "O", "O", "O", "O", "Zn", "Zn", "Zn", "Zn", "Zn", "Zn", "Zn", "O", "O", "O", "O", "O", "O", "O", "Zn", "Zn", "Zn", "Zn", "Zn", "Zn", "Zn", "O", "O", "O", "O", "O", "O", "O", "Zn", "Zn", "Zn", "Zn", "Zn", "Zn", "Zn", "O", "O", "O", "O", "O", "O", "O", "Zn", "Zn", "Zn", "Zn", "Zn", "Zn", "Zn", "O", "O", "O", "O", "O", "O", "O", "Zn", "Zn", "Zn", "Zn", "Zn", "Zn", "Zn", "O", "O", "O", "O", "O", "O", "O", "Zn", "Zn", "Zn", "Zn", "Zn", "Zn", "Zn", "O", "O", "O", "O", "O", "O", "O", "In", "In", "In", "In", "In", "In", "In", "Ni", "Ni", "Ni", "Ni", "In", "In", "In", "In", "Ni", "Ni", "Ni", "Ni", "In", "In", "In", "In", "In", "In", "In", "In", "Ni", "Ni", "Ni", "Ni", "In", "In", "In", "In"], "cartesian_positions_angstrom": [[-0.928, 0.38, -15.992], [2.316, 3.224, -15.99], [-4.946, 1.792, -15.991], [-1.726, 4.598, -15.927], [0.692, 5.106, -14.847], [1.518, 0.867, -14.995], [4.732, 3.654, -14.875], [-2.512, 2.236, -14.862], [-1.76, 4.589, -13.209], [2.284, 3.132, -13.333], [-5.008, 1.898, -13.313], [-0.801, 0.366, -13.322], [-1.63, 1.036, -10.087], [-3.184, 5.591, -10.789], [-4.892, 2.783, -10.833], [1.664, 2.809, -10.821], [-0.026, 5.602, -10.687], [3.257, 5.62, -10.417], [-1.637, 2.889, -10.776], [-0.017, 0.061, -10.833], [3.32, 3.73, -10.098], [-3.303, 3.731, -10.118], [-6.483, 3.751, -10.148], [1.592, 6.512, -10.067], [0.038, 3.728, -10.132], [-1.612, 6.604, -10.137], [-3.25, 3.74, -8.121], [3.258, 3.717, -8.081], [-6.476, 3.746, -8.153], [-1.618, 2.84, -7.509], [3.249, 5.616, -7.538], [0.008, 0.015, -7.518], [1.599, 6.558, -8.055], [0.012, 3.74, -8.122], [-1.623, 6.567, -8.125], [-0.018, 5.608, -7.518], [-4.867, 2.819, -7.51], [1.625, 2.805, -7.522], [-3.216, 5.607, -7.512], [-1.596, 0.976, -8.074], [-4.861, 2.814, -5.513], [-3.231, 5.611, -5.516], [-1.619, 2.817, -5.513], [-0.006, 5.61, -5.519], [0.004, 0.005, -5.52], [1.62, 2.805, -5.522], [3.242, 5.612, -5.523], [-6.479, 3.746, -4.914], [3.242, 3.744, -4.924], [-3.24, 3.744, -4.914], [-1.617, 6.553, -4.917], [-1.619, 0.942, -4.924], [0.005, 3.744, -4.917], [1.62, 6.547, -4.926], [-6.478, 3.74, -2.929], [3.239, 3.74, -2.929], [-3.239, 3.74, -2.929], [-1.619, 6.545, -2.929], [-1.619, 0.935, -2.929], [0.0, 3.74, -2.929], [1.619, 6.545, -2.929], [-4.858, 2.805, -2.296], [-3.239, 5.61, -2.296], [-1.619, 2.805, -2.296], [0.0, 5.61, -2.296], [0.0, 0.0, -2.296], [1.619, 2.805, -2.296], [3.239, 5.61, -2.296], [-4.858, 2.805, -0.316], [-3.239, 5.61, -0.316], [-1.619, 2.805, -0.316], [0.0, 5.61, -0.316], [0.0, 0.0, -0.316], [1.619, 2.805, -0.316], [3.239, 5.61, -0.316], [-6.478, 3.74, 0.316], [3.239, 3.74, 0.316], [-3.239, 3.74, 0.316], [-1.619, 6.545, 0.316], [-1.619, 0.935, 0.316], [0.0, 3.74, 0.316], [1.619, 6.545, 0.316], [-6.478, 3.74, 2.296], [3.239, 3.74, 2.296], [-3.239, 3.74, 2.296], [-1.619, 6.545, 2.296], [-1.619, 0.935, 2.296], [0.0, 3.74, 2.296], [1.619, 6.545, 2.296], [-4.858, 2.805, 2.929], [-3.239, 5.61, 2.929], [-1.619, 2.805, 2.929], [0.0, 5.61, 2.929], [0.0, 0.0, 2.929], [1.619, 2.805, 2.929], [3.239, 5.61, 2.929], [-4.869, 2.812, 4.901], [-3.246, 5.609, 4.9], [-1.622, 2.793, 4.9], [0.005, 5.608, 4.9], [0.014, -0.002, 4.901], [1.612, 2.786, 4.9], [3.237, 5.605, 4.902], [-6.479, 3.736, 5.588], [3.225, 3.734, 5.535], [-3.239, 3.736, 5.528], [-1.62, 6.54, 5.528], [-1.613, 0.922, 5.536], [-0.002, 3.736, 5.529], [1.622, 6.552, 5.536], [-1.628, 6.535, 7.49], [0.001, 3.738, 7.491], [-3.236, 3.724, 7.49], [-1.579, 0.881, 7.5], [3.176, 3.718, 7.499], [1.636, 6.595, 7.5], [-6.479, 3.732, 7.577], [-3.268, 5.61, 8.102], [-1.614, 2.769, 8.104], [0.019, 5.622, 8.104], [3.237, 5.602, 8.113], [-1.609, 8.366, 8.206], [1.577, 2.808, 8.208], [-4.831, 2.827, 8.208], [-3.328, 5.622, 10.037], [0.065, 5.66, 10.041], [-1.598, 2.704, 10.04], [3.237, 5.597, 10.051], [-1.495, 8.281, 10.205], [-4.818, 2.961, 10.208], [1.451, 2.746, 10.206], [-6.48, 3.729, 10.769], [-1.566, 0.843, 10.724], [1.66, 6.62, 10.725], [3.142, 3.72, 10.725], [-3.082, 3.79, 10.806], [-1.648, 6.366, 10.806], [-0.134, 3.835, 10.808], [-1.623, 4.664, 12.301], [-1.603, 0.536, 12.844], [1.943, 6.732, 12.848], [2.897, 3.901, 12.846], [0.119, 2.74, 13.951], [-4.156, 4.11, 13.952], [-0.828, 7.126, 13.954], [-1.62, 4.658, 14.957], [-0.713, 0.479, 15.192], [2.402, 3.155, 15.192], [-4.935, 1.925, 15.193], [-3.274, 6.567, 15.783], [0.857, 5.134, 15.784], [-6.481, 3.724, 16.075], [-2.45, 2.273, 15.781], [-0.824, 6.968, 16.654], [3.236, 5.594, 16.688], [-4.022, 4.197, 16.652], [-0.023, 2.812, 16.652], [-1.624, 4.659, 17.69], [2.44, 3.299, 17.796], [-4.834, 1.82, 17.796], [-0.858, 0.444, 17.798], [-0.821, 6.983, 19.347], [3.236, 5.595, 19.406], [-4.036, 4.196, 19.346], [-0.015, 2.803, 19.347], [-1.623, 4.662, 20.402], [2.426, 3.255, 20.46], [-4.864, 1.86, 20.454], [-0.81, 0.455, 20.468], [-3.246, 6.533, 21.256], [0.811, 5.131, 21.251], [-6.482, 3.726, 21.229], [-2.433, 2.319, 21.252]]}, "structure_relaxed_in_r2scan": {"lattice_angstrom": [[6.478, 5.61, 0.0], [-8.097, 2.805, 0.0], [4.966, 1.003, 38.09]], "species": ["Ni", "Ni", "Ni", "Ni", "In", "In", "In", "In", "In", "In", "In", "In", "O", "Zn", "Zn", "Zn", "Zn", "Zn", "Zn", "Zn", "O", "O", "O", "O", "O", "O", "Zn", "Zn", "Zn", "O", "O", "O", "Zn", "Zn", "Zn", "O", "O", "O", "O", "Zn", "Zn", "Zn", "Zn", "Zn", "Zn", "Zn", "Zn", "O", "O", "O", "O", "O", "O", "O", "Zn", "Zn", "Zn", "Zn", "Zn", "Zn", "Zn", "O", "O", "O", "O", "O", "O", "O", "Zn", "Zn", "Zn", "Zn", "Zn", "Zn", "Zn", "O", "O", "O", "O", "O", "O", "O", "Zn", "Zn", "Zn", "Zn", "Zn", "Zn", "Zn", "O", "O", "O", "O", "O", "O", "O", "Zn", "Zn", "Zn", "Zn", "Zn", "Zn", "Zn", "O", "O", "O", "O", "O", "O", "O", "Zn", "Zn", "Zn", "Zn", "Zn", "Zn", "Zn", "O", "O", "O", "O", "O", "O", "O", "Zn", "Zn", "Zn", "Zn", "Zn", "Zn", "Zn", "O", "O", "O", "O", "O", "O", "O", "In", "In", "In", "In", "In", "In", "In", "Ni", "Ni", "Ni", "Ni", "In", "In", "In", "In", "Ni", "Ni", "Ni", "Ni", "In", "In", "In", "In", "In", "In", "In", "In", "Ni", "Ni", "Ni", "Ni", "In", "In", "In", "In"], "cartesian_positions_angstrom": [[-0.942, 0.374, -16.027], [2.312, 3.221, -16.034], [-4.96, 1.776, -16.055], [-1.733, 4.585, -15.995], [0.694, 5.106, -14.877], [1.527, 0.855, -14.998], [4.76, 3.628, -14.884], [-2.509, 2.25, -14.886], [-1.735, 4.565, -13.189], [2.264, 3.131, -13.336], [-5.01, 1.882, -13.311], [-0.826, 0.367, -13.323], [-1.642, 1.054, -10.077], [-3.175, 5.581, -10.798], [-4.904, 2.761, -10.843], [1.68, 2.805, -10.832], [-0.03, 5.595, -10.737], [3.262, 5.622, -10.438], [-1.63, 2.897, -10.813], [-0.035, 0.068, -10.846], [3.338, 3.732, -10.093], [-3.309, 3.721, -10.127], [-6.49, 3.743, -10.141], [1.586, 6.488, -10.062], [0.047, 3.725, -10.129], [-1.61, 6.604, -10.138], [-3.252, 3.736, -8.15], [3.259, 3.715, -8.103], [-6.478, 3.743, -8.172], [-1.619, 2.842, -7.496], [3.248, 5.612, -7.522], [0.006, 0.012, -7.505], [1.596, 6.554, -8.078], [0.012, 3.74, -8.147], [-1.623, 6.566, -8.15], [-0.021, 5.606, -7.504], [-4.869, 2.816, -7.498], [1.626, 2.803, -7.51], [-3.216, 5.602, -7.503], [-1.597, 0.978, -8.094], [-4.861, 2.812, -5.523], [-3.231, 5.61, -5.528], [-1.619, 2.817, -5.522], [-0.006, 5.609, -5.527], [0.004, 0.005, -5.529], [1.62, 2.805, -5.532], [3.242, 5.611, -5.533], [-6.479, 3.745, -4.9], [3.242, 3.742, -4.91], [-3.241, 3.744, -4.9], [-1.618, 6.551, -4.901], [-1.619, 0.941, -4.909], [0.005, 3.742, -4.902], [1.62, 6.545, -4.91], [-6.478, 3.74, -2.929], [3.239, 3.74, -2.929], [-3.239, 3.74, -2.929], [-1.619, 6.545, -2.929], [-1.619, 0.935, -2.929], [0.0, 3.74, -2.929], [1.619, 6.545, -2.929], [-4.858, 2.805, -2.296], [-3.239, 5.61, -2.296], [-1.619, 2.805, -2.296], [0.0, 5.61, -2.296], [0.0, 0.0, -2.296], [1.619, 2.805, -2.296], [3.239, 5.61, -2.296], [-4.858, 2.805, -0.316], [-3.239, 5.61, -0.316], [-1.619, 2.805, -0.316], [0.0, 5.61, -0.316], [0.0, 0.0, -0.316], [1.619, 2.805, -0.316], [3.239, 5.61, -0.316], [-6.478, 3.74, 0.316], [3.239, 3.74, 0.316], [-3.239, 3.74, 0.316], [-1.619, 6.545, 0.316], [-1.619, 0.935, 0.316], [0.0, 3.74, 0.316], [1.619, 6.545, 0.316], [-6.478, 3.74, 2.296], [3.239, 3.74, 2.296], [-3.239, 3.74, 2.296], [-1.619, 6.545, 2.296], [-1.619, 0.935, 2.296], [0.0, 3.74, 2.296], [1.619, 6.545, 2.296], [-4.858, 2.805, 2.929], [-3.239, 5.61, 2.929], [-1.619, 2.805, 2.929], [0.0, 5.61, 2.929], [0.0, 0.0, 2.929], [1.619, 2.805, 2.929], [3.239, 5.61, 2.929], [-4.869, 2.814, 4.91], [-3.246, 5.61, 4.909], [-1.621, 2.792, 4.909], [0.006, 5.609, 4.909], [0.016, -0.003, 4.91], [1.611, 2.785, 4.91], [3.237, 5.606, 4.91], [-6.479, 3.736, 5.578], [3.224, 3.734, 5.522], [-3.238, 3.736, 5.516], [-1.62, 6.538, 5.516], [-1.612, 0.92, 5.523], [-0.003, 3.737, 5.517], [1.623, 6.553, 5.524], [-1.629, 6.531, 7.492], [-0.003, 3.741, 7.493], [-3.232, 3.727, 7.491], [-1.581, 0.88, 7.501], [3.177, 3.719, 7.501], [1.637, 6.594, 7.503], [-6.479, 3.732, 7.589], [-3.27, 5.61, 8.082], [-1.614, 2.767, 8.083], [0.02, 5.623, 8.084], [3.237, 5.601, 8.097], [-1.611, 8.364, 8.178], [1.576, 2.81, 8.18], [-4.827, 2.827, 8.178], [-3.341, 5.622, 10.034], [0.068, 5.672, 10.038], [-1.596, 2.697, 10.035], [3.233, 5.595, 10.048], [-1.501, 8.269, 10.197], [-4.802, 2.964, 10.198], [1.439, 2.758, 10.2], [-6.478, 3.729, 10.698], [-1.566, 0.832, 10.696], [1.667, 6.63, 10.694], [3.13, 3.721, 10.7], [-3.076, 3.789, 10.774], [-1.655, 6.363, 10.77], [-0.139, 3.84, 10.771], [-1.621, 4.67, 12.309], [-1.59, 0.539, 12.845], [1.935, 6.743, 12.852], [2.882, 3.891, 12.856], [0.104, 2.75, 13.974], [-4.135, 4.124, 13.972], [-0.822, 7.098, 13.975], [-1.596, 4.66, 15.041], [-0.715, 0.462, 15.214], [2.401, 3.155, 15.232], [-4.908, 1.938, 15.23], [-3.282, 6.561, 15.779], [0.872, 5.144, 15.793], [-6.485, 3.719, 16.058], [-2.441, 2.268, 15.779], [-0.844, 6.966, 16.65], [3.232, 5.591, 16.682], [-4.04, 4.182, 16.665], [-0.03, 2.814, 16.651], [-1.622, 4.658, 17.718], [2.444, 3.296, 17.816], [-4.833, 1.823, 17.816], [-0.851, 0.442, 17.814], [-0.824, 6.98, 19.367], [3.232, 5.593, 19.426], [-4.036, 4.195, 19.374], [-0.017, 2.8, 19.362], [-1.624, 4.659, 20.451], [2.43, 3.253, 20.503], [-4.864, 1.858, 20.499], [-0.807, 0.454, 20.51], [-3.24, 6.529, 21.305], [0.804, 5.129, 21.297], [-6.478, 3.726, 21.286], [-2.438, 2.321, 21.295]]}}], "notes_on_the_results": {"notes": ["the search could add or remove atoms at the chemical potentials given, as if from a reservoir, and the interface energy includes what that gained; had the two crystals been their only source, with pure elements left over, the same cells would give 1.37 J/m², or less if those elements reacted in turn"]}, "run_times": ["structure search with the learned potential PET-MAD (173 atoms): 682 s on 16 vCPUs (Intel Xeon).", "r²SCAN relaxation in our DFT code (173 atoms): 198 s on 16 vCPUs (AMD EPYC).", "r²SCAN single point in our DFT code (173 atoms): 1,289 s on 16 vCPUs (AMD EPYC)."]}